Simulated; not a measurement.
{"formula": "ScTiRuO6", "space_group": "P-31c", "property": "effective masses", "method": {"name": "r²SCAN without spin–orbit coupling or phonons, as the bare bands' conductivity masses, averaged over each edge's carriers at 300 K", "program": "The DFT code and BoltzTraP2 26.3.1", "known_error": "We have no test on magnets or on bands as narrow as its electrons' and holes', whose masses depend strongly on the functional, and whose real carriers often hop as small polarons."}, "notes": ["A carrier's mass is the harmonic mean over directions.", "The distance to the next band is the least at one k-point, among the states within 0.1 eV of the edge.", "The masses are averaged over magnetic domains.", "The moments are held in their order, which a real crystal may have lost at 300 K. Another order, even of nearly the same energy, can halve or double a heavy mass.", "The magnetic cell is 4 times as large as the crystal's primitive cell. That folds the bands, so the next band can be the same one, brought from another wavevector.", "The remaining notes are on the crystal's structure and ground state.", "A non-collinear magnetic order, of which none was calculated, may be lower.", "r²SCAN can choose the wrong magnetic order, or give one to a crystal that really has none."], "caution": "Some of these results are doubtful; see the notes after them.", "structure": {"cell": {"a": 5.022, "c": 9.134}, "sites": [["Sc", "2b", 0, 0, 0], ["Ti", "2c", "1/3", "2/3", 0.25], ["Ru", "2d", "2/3", "1/3", 0.25], ["O", "12i", -0.0013, 0.3467, 0.1343]], "relaxed_in": "r²SCAN", "starting_structure": "a calculated one from the Alexandria database"}, "values": {"electron_mass_mₑ": 8.3, "electron_masses_by_direction_mₑ": {"in the ab plane": 8.2, "along c": 8.6}, "electron_density_of_states_mass_mₑ": 8.3, "effective_density_of_conduction_states_at_300_K_per_cm3": 6e+20, "distance_to_the_next_conduction_band_of_its_spin_eV": 0.0, "hole_mass_mₑ": 8.5, "hole_masses_by_direction_mₑ": {"in the ab plane": 9.2, "along c": 7.3}, "hole_density_of_states_mass_mₑ": 9.1, "effective_density_of_valence_states_at_300_K_per_cm3": 6.9e+20, "distance_to_the_next_valence_band_of_its_spin_eV": 0.0}, "ground_state": {"method": "r²SCAN", "program": "dft", "energy_above_hull_meV_per_atom": 13, "magnetic_order": "antiferromagnetic"}, "notes_on_the_results": {"notes": ["The gap of these bands, 1.23 eV, is well under HSE06's, 2.48, so their edges may be other states than the real ones, or have other shapes.", "A check of the slopes at some points suggests that the interpolation makes the electrons about 9% too heavy.", "The remaining notes are on the crystal's structure and ground state.", "Without a U, the gap in r²SCAN of a compound with moments on an open d shell can be several times too narrow.", "The ground state leaves out spin–orbit coupling, which is strong on Ru, and can change or remove the moments, and with them the order and any gap."]}, "run_times": {"this_property": ["r²SCAN single point with band energies, 10 runs (72 atoms, 64 k-points, spin-polarised): from 92 s (bands at 1 k-point) to 8.0 min (bands at 160 k-points) on 16 vCPUs (AMD EPYC), summing to 46 min.", "BoltzTraP2, band interpolation and Boltzmann transport (72 atoms, 44 bands, 433 irreducible k-points): 7 s on 4 vCPUs (AMD EPYC).", "Together these used 12 vCPU-hours."]}}